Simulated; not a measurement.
{"formula": "Tb4GaSbS9", "space_group": "Aea2", "property": "effective masses", "method": {"name": "r²SCAN without spin–orbit coupling or phonons, as the bare bands' conductivity masses, averaged over each edge's carriers at 300 K", "program": "Our DFT code and BoltzTraP2 26.3.1", "known_error": "We have no test with 4f electrons in the core, and in our tests against HSE06 with spin–orbit coupling, r²SCAN's mean masses were 8% off for the electrons of 12 semiconductors and 13% off for the holes of nine, which were mostly too light."}, "notes": ["A carrier's mass is the harmonic mean over directions.", "The distance to the next band is the least at one k-point, among the states within 0.1 eV of the edge.", "Spin–orbit coupling on its heavy atoms can change the masses markedly.", "Real 4f levels, which are left out, can lie within the gap, and then take the place of a band edge.", "Coordinates of k are in the reciprocal axes of the conventional cell.", "The remaining notes are on the crystal's structure and ground state.", "Tb is calculated as trivalent, with its 4f electrons held in the core, so their moment and levels are left out. Its PAW file is pslibrary's, regenerated with an added f projector that was set by agreement with VASP.", "The gap in r²SCAN is usually too narrow, but the 4f levels that are left out, above all Pr's and Tb's, can really lie inside a wide gap, and make the real one narrower still.", "The ground state's values with spin–orbit coupling are our DFT code's without it, plus the changes that VASP finds in r²SCAN, since our DFT code can't add it with our PAW files that hold 4f electrons in the core."], "caution": "Some of these results are doubtful; see the notes after them.", "values": {"electron_mass_mₑ": 2.8, "electron_masses_by_direction_mₑ": {"along b": 1.8, "along c": 2.7, "along a": 6.8}, "electron_density_of_states_mass_mₑ": 3.1, "effective_density_of_conduction_states_at_300_K_per_cm3": 1.4e+20, "conduction_bottom_at": "zone-boundary point k = (0, 0, 1)", "distance_to_the_next_conduction_band_eV": 0.0, "hole_mass_mₑ": 2.7, "hole_masses_by_direction_mₑ": {"along a": 1.7, "along b": 2.5, "along c": 6.6}, "hole_density_of_states_mass_mₑ": 4.9, "effective_density_of_valence_states_at_300_K_per_cm3": 2.8e+20, "valence_top_at": "near k = (0.35, 0.03, 0)", "distance_to_the_next_valence_band_eV": 0.0}, "structure": {"cell": {"a": 13.535, "b": 13.895, "c": 14.151}, "sites": [["Tb", "8b", 0.0997, 0.1719, 0], ["Tb", "8b", 0.104, 0.1096, 0.4526], ["Tb", "8b", 0.1857, 0.1661, 0.7187], ["Tb", "8b", 0.1878, 0.3904, 0.4916], ["Ga", "8b", 0.0906, 0.3949, 0.2272], ["Sb", "8b", 0.114, 0.4207, 0.7635], ["S", "4a", 0, 0, 0.0078], ["S", "4a", 0, 0, 0.6349], ["S", "8b", 0.0125, 0.1927, 0.8199], ["S", "8b", 0.0694, 0.2538, 0.5751], ["S", "8b", 0.0816, 0.0941, 0.2561], ["S", "8b", 0.0997, 0.4093, 0.9361], ["S", "8b", 0.1886, 0.3011, 0.1324], ["S", "8b", 0.1972, 0.4867, 0.3154], ["S", "8b", 0.2444, 0.2324, 0.3868], ["S", "8b", 0.2466, 0.0579, 0.0711]], "relaxed_in": "r²SCAN", "starting_structure": "a measured one from the Crystallography Open Database"}, "ground_state": {"method": "r²SCAN", "program": "our DFT code", "energy_above_hull_meV_per_atom": 0, "magnetic_order_without_4f_moments": "none"}, "notes_on_the_results": {"notes": ["HSE06 puts the conduction bottom at Γ, so the electrons' masses may differ from these."]}, "run_times": {"this_property": ["Our DFT code, r²SCAN single point with band energies, 7 runs (60 atoms, 8 k-points): from 19 s (bands at 1 k-point) to 12 min (bands at 320 k-points) on 16 vCPUs, summing to 40 min.", "BoltzTraP2, band interpolation and Boltzmann transport (60 atoms, 19 bands, 391 irreducible k-points): 5 s on 4 vCPUs (Intel Xeon).", "Together these used 11 vCPU-hours."]}}